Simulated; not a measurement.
{"formula": "Ba2Mg3Ag2", "space_group": "C2/m", "property": "plasma frequency and Fermi velocity", "method": {"name": "r²SCAN", "program": "The DFT code and BoltzTraP2 26.3.1", "known_error": "In our tests on 28 metals, its plasma frequencies missed the measured ones by 13% in the median and were mostly too high, most of all in the magnets Fe and FeSn, at 1.7 and 2.6 times the measured."}, "notes": ["BoltzTraP2 interpolated the bands from 2074 irreducible k-points. The sums over the Fermi surface are at 300 K, without spin–orbit coupling. The plasma frequency is Drude's, unscreened. All electrons are taken to have one mean free path λ, which isn't calculated. Correlations that make electrons heavier are left out."], "caution": "The crystal's structure or ground state is in some doubt; see the notes after the results.", "structure": {"cell": {"a": 11.685, "b": 4.569, "c": 8.029, "beta": 95.5}, "sites": [["Ba", "4i", 0.3694, 0, 0.6566], ["Mg", "2a", 0, 0, 0], ["Mg", "4i", 0.3313, 0, 0.1245], ["Ag", "4i", 0.0805, 0, 0.6712]], "relaxed_in": "r²SCAN", "starting_structure": "a calculated one from the Alexandria database"}, "values": {"plasma_frequency_eV": 3.67, "rms_fermi_velocity_1e5_m_per_s": 5.14, "resistivity_times_mean_free_path_1e-16_ohm_m2": 20.4, "lowest_plasma_frequency_eV": 3.01, "highest_plasma_frequency_eV": 3.97, "resistivity_times_mean_free_path_along_best_axis_1e-16_ohm_m2": 16.8, "resistivity_times_mean_free_path_along_worst_axis_1e-16_ohm_m2": 31.1}, "ground_state": {"method": "r²SCAN", "program": "dft", "energy_above_hull_meV_per_atom": 67, "magnetic_order": "none"}, "notes_on_the_results": {"notes": ["The plasma frequency is 3.97 eV along b, 3.94 at 3° from the normal to the ab plane and 3.01 at 3° from a, with a root mean square of 3.67. On their own k-mesh, these sums have 0.59 states per eV and atom at the Fermi level.", "The resistivity times λ is 16.8 × 10⁻¹⁶ Ω m² at 2° from the normal to the ab plane, 17.9 along b and 31.1 at 2° from a, with a harmonic mean of 20.4.", "The remaining notes are on the crystal's structure and ground state.", "Started from a learned potential's guess instead, DFT relaxes the crystal into another form, with space group C2/m and 29.42 Å³ per atom, which is 6 meV per atom lower.", "Another structure of this formula, one from Alexandria in space group C2/m too but with its atoms arranged differently, lies 48 meV per atom below the crystal."]}, "run_times": {"this_property": ["r²SCAN single point with band energies, 8 runs (7 atoms, 225 k-points): from 9 s (bands at 320 k-points) to 48 s (bands at 105 k-points) on 16 vCPUs, summing to 2.6 min.", "BoltzTraP2, band interpolation and Boltzmann transport, 4 runs (7 atoms, 5 bands): from 5 s (105 irreducible k-points) to 24 s (2,074 irreducible k-points) on 4 vCPUs (AMD EPYC), summing to 41 s.", "Together these used 44 vCPU-minutes."]}}